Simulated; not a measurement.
{"formula": "Y4ScAg5", "space_group": "P4/mmm", "property": "orbital make-up of the electronic states", "method": {"name": "r²SCAN, with Löwdin's projections of the states", "program": "our DFT code", "known_error": "In our tests on 61 crystals, our DFT code and VASP agreed within 0.05 eV on a centre and 1 point on a share nine times in ten, but another choice of orbitals often changes a share by 10 to 60% of itself, and typically moves a centre by 0.1 eV, or by 0.3 for an early metal's d and 0.7 for a metal's p."}, "notes": ["Our DFT code projects the states on free atoms' orbitals, made orthogonal by Löwdin's method, and our own script averages over energy, so counts and shares are approximate.", "A shell's centre is the mean energy of the middle 80% of its filled states, over all its element's atoms, and its marks are the means around their 10% and 90% points. Its count includes its share of the bonds, so a formally empty shell has one too.", "Energies are from the Fermi level, and states are counted down to −12 eV, or −17 for Y 4d and Sc 3d. A shell may have gaps between its marks, so its centre is a mean and needn't be a level. Weight in a distant band can pull a mark far out, and the centre too.", "Densities of states are of both spins, and are converged to about 5%, except beside narrow peaks and in dips. Those at the Fermi level are averaged over about 0.1 eV, so beside a steep edge they take in its tail.", "The rest of the states lies in shells that aren't named, such as most elements' outer s, or in no orbital, as between the atoms. Most metals' empty p shells aren't projected on, so their neighbours' counts and shares take in part of that weight.", "The d shells of Y and Sc are wide enough to take in part of the neighbours' states, so their weight in the filled states and at the Fermi level can be too high."], "structure": {"cell": {"a": 3.585, "c": 17.92}, "sites": [["Y", "2g", 0, 0, 0.1928], ["Y", "2g", 0, 0, 0.3975], ["Sc", "1a", 0, 0, 0], ["Ag", "1d", 0.5, 0.5, 0.5], ["Ag", "2h", 0.5, 0.5, 0.087], ["Ag", "2h", 0.5, 0.5, 0.2955]], "relaxed_in": "r²SCAN", "starting_structure": "a calculated one from the Alexandria database"}, "values": {"filled_shells": {"Y 4d": {"electrons_per_atom": 2.1, "centre_eV": -1.91, "lower_mark_eV": -5.3, "upper_mark_eV": -0.3}, "Sc 3d": {"electrons_per_atom": 1.8, "centre_eV": -1.66, "lower_mark_eV": -5.3, "upper_mark_eV": -0.2}, "Ag 4d": {"electrons_per_atom": 9.7, "centre_eV": -5.25, "lower_mark_eV": -5.6, "upper_mark_eV": -4.7}}, "states_at_the_fermi_level_per_eV_per_atom": 0.59, "mean_states_per_eV_per_atom_in_ranges_from_the_fermi_level": {"−1.5 to 0 eV": 0.59, "−0.3 to 0 eV": 0.6, "0 to 0.3 eV": 0.65, "0 to 1.5 eV": 0.93}, "shares_at_the_fermi_level_percent": {"Y 4d": 52, "Sc 3d": 16, "Ag 4d": 5, "the rest": 27}, "states_at_the_fermi_level_per_eV_per_atom_of_its_element": {"Y 4d": 0.77, "Sc 3d": 0.91, "Ag 4d": 0.056}}, "ground_state": {"method": "r²SCAN", "program": "our DFT code", "energy_above_hull_meV_per_atom": 6, "magnetic_order": "none"}, "notes_on_the_results": {"notes": ["Within 1.5 eV of the Fermi level the density of states, per eV and atom and averaged over about 0.1 eV, is highest (1.89) at +0.60 eV. It stays above half of that from +0.33 to +0.78 eV. Within 1.5 eV of the Fermi level it is lowest (0.19) at +1.00 eV."]}, "run_times": {"this_property": ["Our DFT code, r²SCAN single point with density of states (10 atoms, 300 k-points, 1,296-point k-mesh for the density of states): 24 s on 16 vCPUs (AMD EPYC)."]}}